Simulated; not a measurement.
{"formula": "Na2Li3FeO4", "space_group": "Pnnm", "property": "band gap", "method": {"name": "HSE06, without phonons or spin–orbit coupling", "program": "dft", "known_error": "In our tests on 44 magnetic insulators of 3d metals, HSE06 missed the measured gap, mostly an edge of absorption, by 0.7 eV on average, and was usually too wide."}, "notes": ["Excitations within a partly filled d shell can absorb light far below this gap.", "The remaining notes are on the crystal's structure and ground state.", "r²SCAN+U can choose the wrong magnetic order, or give one to a crystal that really has none."], "values": {"band_gap_eV": 4.32, "gap_type": "direct", "valence_top_at": "Γ", "conduction_bottom_at": "Γ", "least_direct_gap_eV": 4.32, "sizes_of_the_largest_moments_within_atomic_spheres_μB": {"Fe": 3.74, "O": 0.2}}, "structure": {"cell": {"a": 7.901, "b": 8.243, "c": 6.555}, "sites": [["Na", "4e", 0, 0, 0.2395], ["Na", "4g", 0.2572, 0.2492, 0], ["Li", "4g", 0.2673, 0.9144, 0], ["Li", "8h", 0.0136, 0.3521, 0.2574], ["Fe", "4g", 0.2262, 0.6217, 0], ["O", "4g", 0.0477, 0.7771, 0], ["O", "4g", 0.4409, 0.7247, 0], ["O", "8h", 0.1962, 0.5093, 0.2458]], "relaxed_in": "r²SCAN+U (U = 2.5 eV on Fe)", "starting_structure": "a calculated one from the Materials Project"}, "ground_state": {"method": "r²SCAN+U", "program": "dft", "energy_above_hull_meV_per_atom": 0, "band_gap_eV": 3.19, "magnetic_order": "antiferromagnetic"}, "run_times": {"this_property": ["HSE06 single point with band energies (40 atoms, 3×3×3 k-mesh, bands at 7 k-points, spin-polarised): 1.9 min on 16 vCPUs (AMD EPYC)."]}}